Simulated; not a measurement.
{"formula": "Ru2TeSe3", "space_group": "Pm", "property": "electric field gradients and quadrupole couplings", "method": {"name": "r²SCAN+rVV10", "program": "dft", "known_error": "In our tests on 74 crystals, 83 quadrupole couplings of various elements lay typically 10% from the measured ones, and within 25% four times in five, though small ones can be far off."}, "notes": ["The gradients are for atoms at rest. Vzz is the tensor's principal value of largest size. A coupling is the size of eQVzz/h, for the isotope's tabulated quadrupole moment Q (Stone, IAEA, INDC(NDS)-0833, 2021). A site's number counts its element's sites in the structure's order.", "Spin–orbit coupling is left out, which can move the gradients at and beside Te. In our tests it moved some heavy elements' by next to nothing, and Bi's in Bi₂Se₃ by over half."], "caution": "Some of these results are doubtful; see the notes after them.", "values": {"sites": {"Ru1": {"Vzz_1e21_V_per_m2": 6.39, "asymmetry": 0.38, "Vzz_axis": "towards a neighbouring Se", "isotope": "101Ru", "quadrupole_coupling_size_MHz": 71.0, "highest_NQR_line_MHz": 20.7}, "Ru2": {"Vzz_1e21_V_per_m2": 9.25, "asymmetry": 0.16, "Vzz_axis": "towards a neighbouring Se", "isotope": "101Ru", "quadrupole_coupling_size_MHz": 103, "highest_NQR_line_MHz": 30.7}, "Te": {"Vzz_1e21_V_per_m2": -16.0, "asymmetry": 0.02}, "Se1": {"Vzz_1e21_V_per_m2": -15.1, "asymmetry": 0.43}, "Se2": {"Vzz_1e21_V_per_m2": -9.41, "asymmetry": 0.15}, "Se3": {"Vzz_1e21_V_per_m2": -17.6, "asymmetry": 0.49}}}, "structure": {"cell": {"a": 5.859, "b": 3.636, "c": 5.927, "beta": 92.08}, "sites": [["Ru", "1a", 0, 0, 0], ["Ru", "1b", 0.0018, 0.5, 0.6105], ["Te", "1a", 0.7571, 0, 0.3823], ["Se", "1a", 0.277, 0, 0.7158], ["Se", "1b", 0.1995, 0.5, 0.2253], ["Se", "1b", 0.7261, 0.5, 0.8928]], "relaxed_in": "r²SCAN+rVV10", "starting_structure": "a calculated one from the Open Quantum Materials Database"}, "ground_state": {"method": "r²SCAN+rVV10", "program": "dft", "energy_above_hull_meV_per_atom": 142, "magnetic_order": "none"}, "notes_on_the_results": {"notes": ["By Löwdin's projections, Ru1's d orbitals hold 7.25 electrons, and dxy + dx²−y² − (dxz + dyz)/2 − dz² is +0.22, with z along the axis of Vzz; Ru2's d orbitals hold 7.30 electrons, and dxy + dx²−y² − (dxz + dyz)/2 − dz² is +0.35, with z along the axis of Vzz. These counts move charge from anions to cations, so they compare only between sites with like neighbours, and to about 0.03 electron. A positive imbalance makes Vzz more positive, but uneven p orbitals, which aren't counted, often outweigh it.", "At Te, Se1, Se2 and Se3, a coarser mesh of k-points may change the gradient by up to a quarter, or by 0.04 × 10²¹ V/m² where it is small.", "The remaining notes are on the crystal's structure and ground state.", "Spin–orbit coupling takes the ground state's density of states at the Fermi level from 0.15 to 0.11 per eV per atom."]}, "run_times": {"this_property": ["r²SCAN+rVV10 single point with electric field gradients, 2 runs (6 atoms): 27 s (1,458 k-points) and 51 s (3,000 k-points) on 16 vCPUs (AMD EPYC).", "r²SCAN+rVV10 single point (6 atoms, 648 k-points): 18 s on 16 vCPUs (AMD EPYC).", "Together these used 26 vCPU-minutes."]}}